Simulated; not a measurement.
{"formula": "Ca2BiInO6", "space_group": "R-3", "property": "electric field gradients and quadrupole couplings", "method": {"name": "r²SCAN", "program": "dft", "known_error": "In our tests on 74 crystals, 83 quadrupole couplings of various elements lay typically 10% from the measured ones, and within 25% four times in five, though small ones can be far off."}, "notes": ["The gradients are for atoms at rest. Vzz is the tensor's principal value of largest size. A coupling is the size of eQVzz/h, for the isotope's tabulated quadrupole moment Q (Stone, IAEA, INDC(NDS)-0833, 2021, and for Bi arXiv:2503.19488). The gradients are calculated with harder PAW data than usual, which can change the gradients at elements other than Bi by about a tenth.", "Spin–orbit coupling is left out, which can move the gradients at and beside Bi and In. In our tests it moved some heavy elements' by next to nothing, and Bi's in Bi₂Se₃ by over half.", "The remaining notes are on the crystal's structure and ground state.", "The gap of an oxide of Zn, Cd, In or tetravalent Sn in r²SCAN is often half the real one."], "structure": {"cell": {"a": 5.766, "c": 14.188}, "sites": [["Ca", "6c", 0, 0, 0.2281], ["Bi", "3a", 0, 0, 0], ["In", "3b", 0, 0, 0.5], ["O", "18f", 0.0183, 0.4055, 0.7549]], "relaxed_in": "r²SCAN", "starting_structure": "a calculated one, made by putting other elements into a structure from the Materials Project or the Crystallography Open Database and relaxing it with the learned potential PET-OMat"}, "values": {"sites": {"Ca": {"Vzz_1e21_V_per_m2": 4.67, "asymmetry": 0.0, "isotope": "43Ca", "quadrupole_coupling_size_MHz": 4.61, "highest_NQR_line_MHz": 0.987}, "Bi": {"Vzz_1e21_V_per_m2": -5.17, "asymmetry": 0.0, "Vzz_axis": "along c", "isotope": "209Bi", "quadrupole_coupling_size_MHz": 52.8, "highest_NQR_line_MHz": 8.8}, "In": {"Vzz_1e21_V_per_m2": 4.64, "asymmetry": 0.0, "isotope": "115In", "quadrupole_coupling_size_MHz": 86.6, "highest_NQR_line_MHz": 14.4}, "O": {"Vzz_1e21_V_per_m2": 10.4, "asymmetry": 0.08, "isotope": "17O", "quadrupole_coupling_size_MHz": 6.43, "highest_NQR_line_MHz": 1.93}}}, "ground_state": {"method": "r²SCAN", "program": "dft", "energy_above_hull_meV_per_atom": 43, "magnetic_order": "none"}, "notes_on_the_results": {"notes": ["By Löwdin's projections, Bi's p orbital along the axis of Vzz holds 0.58 electrons, and the two across it 0.57 each on average. These counts move charge from anions to cations, so they compare only between sites with like neighbours, and to about 0.03 electron. In our tests an imbalance of under 0.2 electron followed the gradient poorly.", "The remaining notes are on the crystal's structure and ground state.", "The crystal lies 43 meV per atom above another structure of this formula, one from Alexandria in space group P2_1/c."]}, "run_times": {"this_property": ["r²SCAN single point with electric field gradients (10 atoms, 7×7×7 k-mesh, 800 eV cutoff): 20 s on 4 vCPUs (AMD EPYC).", "r²SCAN single point (10 atoms, 7×7×7 k-mesh): 13 s on 4 vCPUs (AMD EPYC).", "Together these used 2.2 vCPU-minutes."]}}